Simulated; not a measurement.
{"material": "amorphous In₅₅Sn₄₅ oxide", "nominal_atomic_percent": {"In": 20.18, "O": 63.3, "Sn": 16.51}, "how_its_cells_were_made": "The learned potential PET-MAD-S 1.6 cooled 6 melts of about 99 atoms (starting temperature 3400 to 3900 K) at 74 to 260 K/ps, with its pressure corrected to DFT's, to 45% of their starting temperature, and then to 300 K in a few ps. VASP, in r²SCAN+rVV10 without spin, then relaxed each glass's atoms and volume at 0 K. Springs kept the hot anions from pairing. So fast a quench leaves more disorder than a real glass has, and the composition may really crystallise or unmix.", "cell": "Number 4 of 6. One cell's values scatter about the glass's.", "atoms_in_the_cell": {"In": 20, "O": 62, "Sn": 16}, "structure": {"method": "A learned potential's quench, last relaxed in r²SCAN+rVV10 by our DFT code.", "cubic_cell_side_angstrom": 10.914, "positions_angstrom": {"In": [[7.07, 0.12, 4.41], [2.99, 8.08, 10.43], [8.8, 10.89, 7.86], [9.47, 3.54, 8.96], [0.66, 3.05, 3.51], [1.45, 5.34, 7.9], [4.47, 0.01, 7.19], [1.05, 3.71, 0.22], [3.93, 1.88, 4.64], [3.25, 2.13, 9.32], [6.44, 2.87, 2.08], [3.7, 3.93, 1.77], [1.38, 7.42, 5.16], [4.56, 5.22, 9.91], [3.88, 7.41, 7.18], [7.9, 9.13, 1.59], [6.74, 7.39, 4.59], [6.66, 6.23, 1.42], [1.28, 2.19, 6.8], [7.24, 1.32, 10.21]], "O": [[0.53, 9.19, 4.15], [1.77, 9.59, 9.65], [0.3, 10.68, 1.46], [8.83, 10.1, 3.37], [5.63, 1.53, 0.6], [7.4, 4.11, 6.17], [7.59, 4.53, 2.55], [10.12, 9.12, 6.77], [5.13, 1.6, 8.48], [10.48, 10.74, 9.04], [7.59, 7.82, 7.94], [4.62, 9.47, 10.44], [7.63, 7.45, 2.79], [2.49, 0.64, 7.92], [10.23, 2.64, 1.71], [2.8, 5.91, 6.07], [8.4, 3.08, 10.74], [4.01, 6.65, 0.8], [1.29, 7.54, 0.53], [5.74, 9.83, 2.29], [2.03, 8.48, 6.89], [2.36, 3.49, 7.98], [10.43, 3.41, 7.04], [4.9, 3.3, 3.4], [2.07, 2.74, 4.98], [10.58, 1.18, 3.86], [9.85, 8.24, 1.27], [8.39, 0.12, 0.7], [5.52, 6.37, 6.13], [2.95, 5.12, 3.36], [10.1, 4.37, 4.09], [7.98, 2.02, 8.25], [5.53, 6.77, 8.94], [8.54, 0.21, 5.87], [5.85, 1.18, 5.85], [0.61, 2.12, 9.89], [1.95, 2.91, 1.92], [3.92, 0.64, 2.89], [8.39, 6.58, 5.76], [4.95, 9.06, 7.77], [2.88, 0.83, 0.06], [2.93, 6.5, 8.93], [8.57, 5.82, 0.2], [10.51, 7.66, 9.11], [5.25, 6.27, 3.43], [6.93, 7.99, 0.15], [5.96, 9.33, 4.91], [3.47, 10.84, 5.37], [5.56, 4.49, 0.78], [0.15, 4.94, 9.59], [0.37, 0.39, 6.45], [7.69, 1.6, 3.09], [2.96, 9.09, 2.06], [7.2, 10.42, 9.08], [0.05, 6.21, 6.48], [3.5, 7.99, 4.47], [8.8, 5.38, 8.02], [4.6, 3.48, 6.05], [5.95, 4.26, 8.49], [0.01, 5.21, 1.3], [3.15, 3.85, 10.59], [1.31, 7.04, 3.11]], "Sn": [[6.86, 5.84, 7.58], [10.21, 10.47, 4.98], [10.39, 6.74, 10.86], [1.01, 9.91, 7.8], [6.24, 8.67, 9.34], [9.44, 0.87, 2.23], [9.35, 4.7, 5.84], [9.49, 7.34, 7.47], [4.21, 9.75, 3.84], [4.43, 10.83, 1.04], [3.31, 7.01, 2.65], [0.92, 0.27, 10.56], [4.32, 5.04, 4.88], [0.7, 8.73, 2.14], [6.24, 2.74, 7.14], [9.14, 4.3, 1.4]]}}, "density": {"method": "The volume that VASP's r²SCAN+rVV10 gave after the learned potential's quench.", "known_error": "It was 4% from the measured density (root mean square) in 45 oxide glasses and dense films.", "g_per_cm3": 6.63}, "thermal_conductivity": {"method": "Calculated by the harmonic theory of Allen and Feldman, in r²SCAN+rVV10 without spin, by our plane-wave PAW DFT code. That relaxed the cell's atoms again at its volume, to 0.003 eV/Å, and found its force constants by perturbation theory, at 500 eV and Γ. They were interpolated to 4×4×4 wavevectors, with the long-ranged forces of the Born charges. A mode's diffusivity sums its couplings to the others by the heat flux, and we gave that sum's delta function a Gaussian's standard deviation of 1.1 meV, which is four spacings of the lower half of the modes. The modes have Bose–Einstein statistics, and the structure is frozen at every temperature. Anharmonicity, the long free paths of sound waves, any electrons' heat and a film's interfaces are left out.", "known_error": "It usually reads low, and it failed its check on films. For about 55 bulk oxide glasses at room temperature, it gave a median 0.8 of the measured value, and 0.65 to 1.1 for eight in ten. About a quarter of those were measured as diffusivities, which we multiplied by our own heat capacities. For 19 oxide and nitride films the median was 0.8 too, but that range was 0.5 to 1.6, and it predicted the changes between one laboratory's films no better than assuming none. In–Zn and In–Ga–Zn oxides read 0.45 to 0.75, and no oxide of Hf or Zr could be checked. Other temperatures are nearly unchecked, and the cold values can be much lower still, as Si₃N₄'s was at 100 K.", "cautions": ["Some of these results are doubtful; see the notes after them."], "at_300_k_w_per_m_k": 0.749, "along_x_y_and_z_at_300_k_w_per_m_k": [0.752, 0.754, 0.742], "by_temperature_w_per_m_k": {"100 K": 0.422, "150 K": 0.55, "200 K": 0.641, "250 K": 0.705, "300 K": 0.749, "400 K": 0.803, "500 K": 0.832, "600 K": 0.849}, "notes_on_the_results": {"cautions": ["In this cell, some interpolated modes away from Γ are imaginary, and are left out.", "In this cell, halving or doubling the Gaussian changes the value at 100 K by 10%."]}}, "dielectric_response": {"method": "Perturbation theory in r²SCAN+rVV10 by our DFT code, on a shifted 2×2×2 mesh, with the ions' part from the harmonic modes at Γ. One soft mode can dominate that part in a cell.", "known_error": "These weren't themselves checked against measurements. In 356 oxide cells both constants were a median 2% above those of a method in VASP, whose static constant erred by about 25% against measured oxides. That one was 1.6 to 1.8 times too high for five of nine films with much La or Zr, and only 0.4 to 0.6 of the four highest measured constants, those of Nb₂O₅, SrTa₂O₆, LaLuO₃ and a bismuth borate.", "electronic_dielectric_constant": 4.32, "static_dielectric_constant": 20.8, "mean_born_charges_e": {"In": 3.3, "O": -2.1, "Sn": 4.01}}, "notes_on_the_results": {"remarks": ["3 of the 6 melts showed Bragg peaks at first, and ended amorphous only when cooled again, faster."]}, "run_times": ["r²SCAN+rVV10 relaxation, perturbation theory with a field and Allen–Feldman sums in our DFT code (98 atoms): 649 s on 16 vCPUs (AMD EPYC)."]}